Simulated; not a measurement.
{"formula": "Sr11Ga4Sn3", "space_group": "Fm-3m", "property": "dilute substitutional solute", "of": {"solute": "Hf"}, "method": {"name": "r²SCAN supercell, relaxed in a fixed cell and corrected for its strain", "program": "dft", "known_error": "In pure non-magnetic metals, plain r²SCAN missed 22 measured heats of solution by 0.13 eV on average and up to 0.5, 32 changes of volume by 0.6 Å³ and up to 3.8, with transition metals' the worst, and 18 bindings with a vacancy by 0.07 eV and up to 0.2, and all three heats at saturation were 0.3 to 0.7 eV too high; no compound was checked; no magnet was checked in this functional."}, "notes": ["One atom of Hf took the place of one of Sr or Ga or Sn in an antiferromagnetic supercell of 72 atoms that repeats every 12.2 Å, and the atoms were relaxed in the fixed cell. Each of nine unlike sites was calculated.", "An element's sites are numbered in the order in which the structure lists them.", "The values leave out spin–orbit coupling."], "caution": "The crystal's structure or ground state is in some doubt; see the notes after the results.", "values": {"heat_of_solution_from_its_element_eV": null, "heat_of_solution_at_saturation_eV": null, "change_of_volume_Å3_per_solute_atom": null}, "structure": {"cell": {"a": 17.218}, "sites": [["Sr", "4a", 0, 0, 0], ["Sr", "4b", 0.5, 0.5, 0.5], ["Sr", "32f", 0.3691, 0.3691, 0.3691], ["Sr", "48h", 0, 0.1668, 0.1668], ["Ga", "32f", 0.1944, 0.1944, 0.1944], ["Sn", "24e", 0.2836, 0, 0]], "relaxed_in": "r²SCAN", "starting_structure": "a calculated one from the Materials Project"}, "ground_state": {"method": "r²SCAN", "program": "dft", "energy_above_hull_meV_per_atom": 16, "magnetic_order": "antiferromagnetic"}, "notes_on_the_results": {"notes": ["With the Hf on Sr4, a check fails. One Sr lies 12.2 Å away, about as far as the supercell reaches, yet its bond to one Sr, which is 8.1 Å from the defect, goes from 4.07 to 4.43 Å. So the distortion may be that of the defect and its copies together, and a lone one's may differ. So the numbers below are only as calculated, and none counts as a value.", "Its heat of solution on Sr1 is 1.31 eV, counted from hcp Hf (space group P6_3/mmc). That is for the growth of the host that favours the solute most, with a chemical potential, counted from the element at 0 K, of 0.00 eV for Sr, in equilibrium with elemental Sr. The heat would be 2.07 eV on Ga, 2.07 eV on Sr4, 2.07 eV on Ga, 2.15 eV on Sr4, 2.20 eV on Sr3, 2.24 eV on Sr3, 2.63 eV on Sn and 3.10 eV on Sr2, in the growth that favours each. At saturation the heat on Sr1 is 1.51 eV, with chemical potentials, counted from the elements at 0 K, of −0.20 eV for Hf and 0.00 eV for Sr, in equilibrium with elemental Sr, solid Sr₈Ga₇ from the Materials Project and solid Hf₅Ga₃ from the Materials Project. The higher the heat at saturation, the less dissolves.", "With the Hf on Sr1, relaxing moves the nearest atoms: 12 Sr by 0.17 Å inwards on average. The Hf stays on the site, and as nearest neighbours has 12 Sr at 3.85 to 3.93 Å. By the cell's stress and the host's bulk modulus, each atom of Hf would shrink the crystal by 27.9 Å³, or 79% of a mean atom's volume. For the fixed cell's strain, 0.02 eV has been taken off its energy there. For a large misfit, larger cells changed the heats by up to 0.2 eV in our three tests, and may change them by more. One Sr lies 12.2 Å away, about as far as the supercell reaches, yet its bond to one Sr, which is 8.1 Å from the defect, goes from 4.06 to 4.19 Å. So the distortion may be that of the defect and its copies together, and a lone one's may differ. The Hf has a moment of 1.90 μB. A real solute's may fluctuate or be screened, which this calculation can't show, and its size and heat depend on it. The cell has a net moment of 5.71 μB, along the solute's.", "On Ga the Hf would change the volume by +24.5 Å³, has a moment of 0.50 μB, and has 3 Ga at 2.65 Å. On Sr4 it would change the volume by −29.8 Å³, has a moment of 0.76 μB, and has 2 Sn at 3.09 Å, 2 Ga at 3.34 Å and 6 Sr at 3.53 to 3.91 Å. On Ga it would change the volume by +25.7 Å³, has a moment of 0.52 μB, and has 3 Ga at 2.65 Å. On Sn it would change the volume by +10.0 Å³, ends 0.58 Å off the site, has a moment of 1.82 μB, and has 9 Sr at 3.45 to 3.88 Å.", "No site between the atoms was calculated. Each cell was relaxed again after the Hf had been pushed 0.3 Å off its place, so that no symmetry could hold it. That lowered the cell's energy by 0.07 eV for the lone Hf on Ga and 0.12 eV for the lone Hf on Sr2, and the results above are for those forms. A lower form may still have been missed. Zero-point motion and the entropy of vibrations are left out.", "The remaining notes are on the crystal's structure and ground state.", "DFT often gives a metal weak moments that the real one lacks, so this one's may not be real."]}, "run_times": {"this_property": ["Choice of a supercell: 2 s on 16 vCPUs (AMD EPYC).", "r²SCAN single point, 19 runs (72 atoms, 64 k-points, spin-polarised): 53 s to 33 min each on 16 vCPUs, summing to 3.8 h.", "r²SCAN single point, 6 runs (72 atoms, 64 k-points, spin-polarised): 9.7 to 43 min each on 32 vCPUs, summing to 2.9 h.", "r²SCAN relaxation in a fixed cell, 30 runs (72 atoms, 16 k-points, spin-polarised): from 56 s (4 steps) to 43 min (14 steps) on 16 vCPUs, summing to 6.6 h.", "Together these used 258 vCPU-hours.", "Its runs, timed or not, include those on the perfect crystal, but not any shared ones behind its elements' energies and its competing phases."]}}